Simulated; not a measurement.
{"formula": "Cd2NpMoO8", "space_group": "Cmmm", "property": "electric field gradients and quadrupole couplings", "method": {"name": "r²SCAN+U (U = 1 eV on Np and 2.7 eV on Mo)", "program": "dft", "known_error": "In our tests on 74 crystals, none a known magnet or with a U, 83 quadrupole couplings lay typically 10% from the measured ones, but small ones can be far off, and in four salts with nearly degenerate d orbitals Fe's Mössbauer splittings were mostly 1.6 to 3 times too large."}, "notes": ["The gradients are for atoms at rest. Vzz is the tensor's principal value of largest size. A coupling is the size of eQVzz/h, for the isotope's tabulated quadrupole moment Q (Stone, IAEA, INDC(NDS)-0833, 2021). A site's number counts its element's sites in the structure's order.", "Spin–orbit coupling is left out, which can move the gradients at and beside Np. In our tests it moved some heavy elements' by next to nothing, and Bi's in Bi₂Se₃ by over half.", "The gradients are those of the magnetic state, whose order, uneven filling of the orbitals or slight distortion can give a site a gradient or an asymmetry that the structure's symmetry forbids. Where it makes a site's atoms differ, the largest is given. An NQR line leaves out the hyperfine field of that order, which would split it.", "The remaining notes are on the crystal's structure and ground state.", "The ground state's moments on neptunium are the spins alone, without the orbital moments that spin–orbit coupling brings. The real moments on neptunium, and their order, may be quite different, or they may vanish.", "With spin–orbit coupling a gap in r²SCAN+U is usually too narrow, so it needn't be nearer the real one than the gap without.", "r²SCAN+U can choose the wrong magnetic order, or give one to a crystal that really has none."], "caution": "Some of these results are doubtful; see the notes after them.", "structure": {"cell": {"a": 6.864, "b": 7.146, "c": 6.528}, "sites": [["Cd", "4k", 0, 0, 0.2618], ["Np", "2b", 0.5, 0, 0], ["Mo", "2c", 0.5, 0, 0.5], ["O", "4g", 0.2213, 0, 0], ["O", "4h", 0.2307, 0, 0.5], ["O", "8n", 0, 0.3233, 0.2689]], "relaxed_in": "r²SCAN+U (U = 1 eV on Np and 2.7 eV on Mo)", "starting_structure": "a calculated one from the Alexandria database"}, "values": {"sites": {"Cd": {"Vzz_1e21_V_per_m2": 3.24, "asymmetry": 0.8}, "Np": {"Vzz_1e21_V_per_m2": null}, "Mo": {"Vzz_1e21_V_per_m2": -20.9, "asymmetry": 0.36, "isotope": "95Mo", "quadrupole_coupling_size_MHz": 11.1, "highest_NQR_line_MHz": 3.25}, "O1": {"Vzz_1e21_V_per_m2": 4.86, "asymmetry": 0.54, "Vzz_axis": "along a (towards a neighbouring Np)", "isotope": "17O", "quadrupole_coupling_size_MHz": 3.01, "highest_NQR_line_MHz": 0.858}, "O2": {"Vzz_1e21_V_per_m2": -1.08, "asymmetry": 0.52, "Vzz_axis": "along b", "isotope": "17O", "quadrupole_coupling_size_MHz": 0.67, "highest_NQR_line_MHz": 0.192}, "O3": {"Vzz_1e21_V_per_m2": -6.7, "asymmetry": 0.31, "Vzz_axis": "along a", "isotope": "17O", "quadrupole_coupling_size_MHz": 4.15, "highest_NQR_line_MHz": 1.22}}}, "ground_state": {"method": "r²SCAN+U", "program": "dft", "energy_above_hull_meV_per_atom": 78, "magnetic_order": "antiferromagnetic"}, "notes_on_the_results": {"notes": ["In 10²¹ V/m², Vzz comes out as −71.5 (asymmetry 0.47) at Np. That isn't given as a value, since the f shell may be partly filled, and this calculation can't be relied on for which of its orbitals are filled.", "By Löwdin's projections, O1's p orbital along the axis of Vzz holds 1.51 electrons, and the two across it 1.65 each on average; O2's p orbital along the axis of Vzz holds 1.66 electrons, and the two across it 1.67 each on average; O3's p orbital along the axis of Vzz holds 1.72 electrons, and the two across it 1.58 each on average. These counts move charge from anions to cations, so they compare only between sites with like neighbours, and to about 0.03 electron. In our tests an imbalance of under 0.2 electron followed the gradient poorly.", "Where the asymmetry is near 1, Vzz's sign and axis say little.", "The remaining notes are on the crystal's structure and ground state.", "The electrons with a U may settle in several states, and this is the lowest that a search found in this cell."]}, "run_times": {"this_property": ["r²SCAN+U single point with electric field gradients (24 atoms, 128 k-points, spin-polarised): 44 s on 16 vCPUs (Intel Xeon).", "r²SCAN+U single point (24 atoms, 128 k-points, spin-polarised): 53 s on 16 vCPUs (Intel Xeon).", "Together these used 26 vCPU-minutes."]}}